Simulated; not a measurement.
{"formula": "BaGeO3", "space_group": "P2_12_12_1", "property": "electronic permittivity and Born charges", "method": {"name": "HSE06 perturbation theory, with the ions held, on the structure from r²SCAN", "program": "dft", "known_error": "In our tests of HSE06 on 19 crystals without moments, the electronic permittivity was typically 2% from the measured one, and at worst 35% too low."}, "notes": ["The indices and the reflectance, at normal incidence, hold well below the gap and above the vibrations, and the polarisability is by Clausius and Mossotti's relation. A single permittivity is a mean over directions, and the single index and the reflectance follow from the mean electronic permittivity. The principal indices are listed lowest first, and the birefringence is their spread.", "Tensors have x along a and y in the plane of a and b, and a Born tensor is that of the atom at its site's listed position, with a row for each direction of the field. An element's sites are numbered in the structure's order.", "The structure's stability wasn't tested in HSE06.", "The remaining notes are on the crystal's structure and ground state.", "A real form can lie above another if it is made at high pressure or temperature. DFT can also misrank two forms, as r²SCAN puts rutile above anatase, and hcp Co above bcc.", "The gap in r²SCAN is typically 20 to 30% too narrow, by our tests."], "values": {"electronic_permittivity": 2.96, "refractive_index": 1.72, "principal_refractive_indices": [1.714, 1.723, 1.723], "birefringence": 0.01, "reflectance_below_the_gap": 0.07, "electronic_polarisability_Å3_per_formula_unit": 8.05, "electronic_permittivity_tensor": [[2.97, 0, 0], [0, 2.97, 0], [0, 0, 2.94]], "born_charges_e": [{"site": "Ba", "mean": 2.66, "tensor": [[2.76, 0, 0.01], [-0.01, 2.6, -0.06], [-0.04, -0.21, 2.62]]}, {"site": "Ge", "mean": 3.05, "tensor": [[3.25, -0.03, -0.22], [0.18, 2.97, -0.04], [0.32, -0.15, 2.94]]}, {"site": "O1", "mean": -1.93, "tensor": [[-2.46, 0.26, -0.61], [0.24, -1.51, 0.23], [-0.45, 0.12, -1.8]]}, {"site": "O2", "mean": -1.9, "tensor": [[-1.91, -0.14, 0.01], [-0.18, -2.24, -0.09], [-0.08, -0.16, -1.54]]}, {"site": "O3", "mean": -1.88, "tensor": [[-1.63, 0.11, -0.08], [0.08, -1.81, 0.11], [-0.16, 0.14, -2.21]]}]}, "measured": ["Measured on BaGeO3 (hexagonal): refractive index 1.726 (at 589 nm, greatest principal value)."], "structure": {"cell": {"a": 4.625, "b": 5.733, "c": 12.88}, "sites": [["Ba", "4a", 0.2239, 0.1832, 0.3606], ["Ge", "4a", 0.1745, 0.8072, 0.5761], ["O", "4a", 0.2096, 0.2864, 0.9491], ["O", "4a", 0.2371, 0.1025, 0.5884], ["O", "4a", 0.2446, 0.6154, 0.6757]], "relaxed_in": "r²SCAN", "starting_structure": "a calculated one from the Materials Project"}, "ground_state": {"method": "r²SCAN", "program": "dft", "energy_above_hull_meV_per_atom": 15, "magnetic_order": "none"}, "notes_on_the_results": {"notes": ["The field's k-mesh was a little too coarse. So the response is corrected by two thirds of the change that r²SCAN shows from that mesh to a converged one, since HSE06's electronic permittivity changed by about that share in our tests. Uncorrected, its mean is 2.94.", "The remaining notes are on the crystal's structure and ground state.", "The crystal lies 15 meV per atom above another structure of this formula, one from OQMD in space group C2/c."]}, "run_times": {"this_property": ["HSE06 single point (20 atoms, 8 k-points): 54 s on 16 vCPUs (Intel Xeon).", "HSE06 DFPT permittivity and Born charges with their ground state (20 atoms, 8 k-points): 9.1 min on 16 vCPUs (Intel Xeon).", "r²SCAN DFPT permittivity and Born charges with their ground state (20 atoms, 8 k-points): 2.7 min on 4 vCPUs (Intel Xeon).", "r²SCAN DFPT permittivity and Born charges with their ground state (20 atoms, 24 k-points, 6×6×6 k-mesh for the field's response in a reduced basis): 5.8 min on 16 vCPUs (AMD EPYC).", "Together these used 4.4 vCPU-hours."]}}